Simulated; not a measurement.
{"formula": "Na2NdAcTe4", "space_group": "P2/m", "property": "refractive index and optical absorption", "method": {"name": "r²SCAN+rVV10 by independent particles, moved to HSE06's gap, without excitons, local fields, phonons or spin–orbit coupling", "program": "our DFT code", "known_error": "We have no test with 4f electrons held in the core, and in our tests on 54 other crystals with direct gaps over 1.2 eV, it missed the refractive index measured below the gap by 3% on average."}, "notes": ["If p, d or f levels of Te form a band edge, spin–orbit coupling mixes them, which can brighten a weak or forbidden transition, though not one that parity forbids, and can shrink the spread between polarisations. The 4f electrons of Nd are held in the core, so every transition from or to them is missing, and the real crystal can absorb light below these onsets.", "The onsets share the error of HSE06's gap. In our tests on six semiconductors with 4f electrons in the core, HSE06's gap was narrower than the measured one, mostly an edge of absorption, by 0.35 eV on average and by up to 0.6.", "The remaining notes are on the crystal's structure and ground state.", "Nd is calculated as trivalent, with its 4f electrons held in the core, so their moment and levels are left out. Its PAW file is pslibrary's, regenerated with an added f projector that was set by agreement with VASP.", "The gap in r²SCAN+rVV10 is typically 20 to 30% too narrow, by our tests.", "With spin–orbit coupling a gap in r²SCAN+rVV10 is usually too narrow, so it needn't be nearer the real one than the gap without.", "The ground state's values with spin–orbit coupling are our DFT code's without it, plus the changes that VASP finds in r²SCAN, since our DFT code can't add it with our PAW files that hold 4f electrons in the core."], "caution": "Some of these results are doubtful; see the notes after them.", "structure": {"cell": {"a": 7.905, "b": 4.631, "c": 8.035, "beta": 109.75}, "sites": [["Na", "1a", 0, 0, 0], ["Na", "1f", 0, 0.5, 0.5], ["Nd", "1e", 0.5, 0.5, 0], ["Ac", "1g", 0.5, 0, 0.5], ["Te", "2m", 0.2551, 0, 0.7615], ["Te", "2n", 0.2491, 0.5, 0.2392]], "relaxed_in": "r²SCAN+rVV10", "starting_structure": "a calculated one from the Alexandria database"}, "values": {"refractive_index_at_long_wavelengths": 2.56, "electronic_permittivity": 6.57, "refractive_index_at_589_nm": 2.89, "refractive_index_at_589_nm_by_polarisation": {"perpendicular to the bc plane": 2.75, "along c": 2.96, "along b": 2.97}, "birefringence_at_long_wavelengths": 0.128, "birefringence_at_589_nm": 0.22, "abbe_number": null, "onset_of_direct_absorption_at_1_per_μm_eV": 2.68, "onset_above_band_gap_eV": 0.71, "onset_of_direct_absorption_at_10_per_μm_eV": 2.79, "direct_absorption_at_589_nm_per_μm": 0.071, "efficiency_of_an_ideal_solar_cell_0.5_μm_thick_by_direct_absorption_percent": 8.7}, "ground_state": {"method": "r²SCAN+rVV10", "program": "our DFT code", "energy_above_hull_meV_per_atom": 7, "magnetic_order_without_4f_moments": "none"}, "notes_on_the_results": {"notes": ["Every transition is moved up by 0.33 eV, which makes the least direct gap 2.00 eV, as in HSE06. The band gap in HSE06 is 1.97 eV, and without phonons nothing is absorbed between the two.", "The transition across r²SCAN+rVV10's least direct gap, at Γ, is weak: its Kane energy 2|p|²/m is 0.01 eV, as a mean over polarisations. The first transition at that point whose mean Kane energy is 1 eV or more lies 0.76 eV higher.", "Direct absorption that is under 1 per μm, but can still matter in a thick piece, begins at the least direct gap of 2.00 eV.", "Some polarisation reaches 1 per μm at 2.60 eV, and at 2.72 eV all of them do, a spread of 0.12 eV. The first polarisation lies along b and the last at 31° from c, 90° apart.", "Up to 9 eV, the mean ε₂, smoothed by 0.1 eV, has peaks of 9.7 at 3.2 eV and 11 at 5.6 eV.", "Light of 589 nm lies above the direct gap, so the index there is the real part of a complex one, which we haven't tested and which can change fast with the wavelength. The mean index rises by 0.4280 from 656 to 486 nm, for an Abbe number of 4.4, which doesn't count, since the crystal absorbs at or near those wavelengths.", "Sunlight (AM1.5G) offers 15.2 mA/cm² above the band gap of 1.97 eV, of which a film 500 nm thick on a mirror, with no reflection at its front, absorbs 5.8. With only the radiative loss of a perfect absorber with that gap, a film's efficiency would be 8.7%.", "Spin–orbit coupling, which is left out, narrows the least direct gap by an estimated 0.26 eV, and may move the onsets by as much. The absorption at 589 nm could then be much stronger.", "The remaining notes are on the crystal's structure and ground state.", "The ground state's band edges weren't searched for again with spin–orbit coupling, so its gap with that may be too wide."]}, "run_times": {"this_property": ["Our DFT code, HSE06 single point with band energies (8 atoms, 45 k-points, bands at 7 k-points): 6.2 min on 16 vCPUs (Intel Xeon).", "Our DFT code, r²SCAN+rVV10 single point with independent-particle optics, 2 runs (8 atoms, 54 k-points): 49 s (1 k-point for the optics, 34 empty bands) and 17 min (65 empty bands, k·p interpolation between the k-points) on 4 vCPUs (Intel Xeon).", "Together these used 2.9 vCPU-hours."]}}